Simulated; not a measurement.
{"formula": "La6Sb3P2Te", "space_group": "C2/m", "property": "Bader charges", "method": {"name": "r²SCAN+rVV10, with Bader's analysis of the density", "program": "our DFT code", "known_error": "In our tests on over 100 crystals, our DFT code's and VASP's mean charges of an element differed by 0.01 e in the median, and by about 0.3 e at most, in perchlorates, where our DFT code's match a calculation with all the electrons."}, "notes": ["Sites are numbered by element in the order of the structure's list, and are given only where an element's atoms differ by 0.05 e or more.", "A Bader charge is not an oxidation state: in a salt it's usually smaller, and in an alloy it also counts how the atoms share the space.", "Our own script averages the atoms' charges, and gives any maximum of the density on a bond between two like atoms of a non-metal or metalloid to those atoms.", "Electrons between the atoms, as in an electride, count as an atom's unless the density has a maximum there.", "The values leave out spin–orbit coupling."], "structure": {"cell": {"a": 19.561, "b": 4.484, "c": 9.018, "beta": 103.14}, "sites": [["La", "4i", 0.1711, 0, 0.6013], ["La", "4i", 0.1718, 0, 0.073], ["La", "4i", 0.4919, 0, 0.2401], ["Sb", "2a", 0, 0, 0], ["Sb", "4i", 0.3376, 0, 0.6669], ["P", "4i", 0.3319, 0, 0.1652], ["Te", "2c", 0, 0, 0.5]], "relaxed_in": "r²SCAN+rVV10", "starting_structure": "a calculated one from the Alexandria database"}, "values": {"mean_charges_e": {"La": 1.62, "Sb": -1.6, "P": -1.8, "Te": -1.32}, "charges_of_unlike_sites_e": {"La1": 1.62, "La2": 1.64, "La3": 1.59}, "mean_basin_volumes_Å3": {"La": 23.8, "Sb": 43.3, "P": 35.5, "Te": 41.3}}, "ground_state": {"method": "r²SCAN+rVV10", "program": "our DFT code", "energy_above_hull_meV_per_atom": 34, "magnetic_order": "none"}, "run_times": {"this_property": ["Our DFT code, r²SCAN+rVV10 single point with Bader charges (12 atoms, 270 k-points): 28 s on 16 vCPUs (AMD EPYC)."]}}